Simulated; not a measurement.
{"material": "I4₁/amd YSi₂(001) on Pm-3n Mo₃Si(100)", "family": "joints between two conductors", "design": {"substrate": "Mo3Si", "film": "YSi2", "fit": 1}, "method": "One abrupt interface between two stoichiometric slabs in vacuum, at 0 K, with the film strained to the substrate. Indices are on the axes of each space group's standard setting. Each crystal was relaxed beforehand in r²SCAN+rVV10 in VASP. The learned potential PET-MAD ranked its faces and endings, and with D3 chose the arrangement, and but for magnetic metals and some other magnets set the film's thinning and inner displacements and each slab's far face, which DFT holds as they are. r²SCAN+rVV10 in our DFT code (PAW, 480 eV, dipole correction) relaxed up to 6 Å on each side of the interface, and the same atoms of each slab alone, for up to three pairs of endings. The values are those of the pair with the highest work of separation less the cost of its two cuts, which is the potential's less what the bare slabs gain in DFT.", "check_against_measurements": {"summary": "The works were compared with published values for 30 pairs. The 6 pairs of solid elements, whose values rest on estimated surface energies, were 0.27 J/m² off (root mean square), but the 24 of a metal on a carbide, nitride or boride, mostly measured as liquid drops and then raised by 28% (the median by which the solid metals' calculated surface energies exceed their liquids' measured surface tensions), were 1.3 J/m² too high on average, and their differences hardly beat predicting none (1.15 against 1.26 J/m²). The work functions of 41 faces, nearly all of elements, were 0.31 eV off, and 0.11 eV too low on average. Works between other compounds, and the distance, are unchecked. About a fifth of the library was added after this comparison: most of its magnets, ordered alloys and semimetals, every crystal of over 24 atoms, and those with Pr, Nd or a noble gas.", "properties": {"work of separation": {"bar": "missed, with an error in a change of 1.18 J/m², against a bar of 0.45 and 1.44 for predicting no change", "least_change_taken_as_resolved": "1.45 J/m²"}, "contact potential": {"bar": "missed, with an error in a change of 0.41 eV, against a bar of 0.30 and 0.82 for predicting no change", "least_change_taken_as_resolved": "0.45 eV"}}}, "warnings": ["Nothing tests how far the two crystals would react in time, or whether this interface could be grown. Other faces, endings or oxygen contents can give very different values."], "caution": "Some of these results are doubtful; see the notes after them.", "substrate": {"formula": "Mo3Si", "space_group": "Pm-3n", "lattice_lengths_A": [4.884, 4.884, 4.884], "face": "(100)", "cells_in_the_ending": 1, "outer_planes_before_relaxing": "Mo, Mo₂Si at 1.2 Å, Mo at 2.4 Å", "on_the_relaxed_bare_face": "each element's outermost atom lies at a depth of 0.0 Å for Mo and 0.9 Å for Si", "bare_work_function_eV": 4.11}, "film": {"formula": "YSi2", "space_group": "I4_1/amd", "lattice_lengths_A": [3.953, 3.953, 14.593], "face": "(001)", "cells_in_the_ending": 1, "outer_planes_before_relaxing": "Si, Y at 1.2 Å, Si at 2.4 Å", "on_the_relaxed_bare_face": "each element's outermost atom lies at a depth of 0.0 Å for Si and 1.2 Å for Y", "note": "The lattice lengths are the unstrained crystal's, and the bare levels the strained film's.", "bare_work_function_eV": 4.56}, "fit": "8 cells of YSi₂(001) on 5 of Mo₃Si(100), with [110] along [012], in 119.3 Å² and 196 atoms; the film is strained by −2.3% and −2.3% in the plane and +3.2% along its normal", "values": {"work_of_separation_J_per_m2": 3.82, "shortest_distance_across_A": 2.36, "contact_potential_eV": 0.45}, "standard_errors": {}, "definitions": {"work_of_separation_J_per_m2": "The energy to part the interface into two relaxed slabs, with the film still strained.", "shortest_distance_across_A": "The shortest distance between an atom of the substrate and one of the film.", "contact_potential_eV": "The film's work function less the substrate's, on the bare faces that join."}, "search": ["the learned potential PET-MAD, with D3's dispersion, relaxed 32 placings of 2 pairs of endings, and has a work of separation of 3.84 J/m² for this one", "Mo₃Si ends, before relaxing and in one cell of its face, in Mo, Mo₂Si at 1.2 Å, Mo at 2.4 Å", "YSi₂ ends, before relaxing and in one cell of its face, in Si, Y at 1.2 Å, Si at 2.4 Å"], "other_endings": ["in the same DFT with Mo₃Si ending in Mo₂Si, Mo at 1.2 Å, Mo₂Si at 2.4 Å, which ranks 1.00 J/m² behind: contact potential −0.16 eV and work of separation 2.82 J/m², with a bare work function of 4.72 eV for Mo₃Si and Si–Si nearest across (its joined cell's furthest atom, of Si, moved 1.64 Å; less sure, for a rearranged joined cell)"], "bonding": "shortest distance across 2.36 Å (Si–Si, the film's atom first); contacts within 1.17 times their covalent radii and 0.7 Å of both atoms' shortest: Si–Si 3.4 per nm² at 2.36–2.59 Å, Si–Mo 28.5 per nm² at 2.50–3.04 Å, Y–Mo 4.2 per nm² at 3.04–3.22 Å, Y–Si 0.8 per nm² at 3.48 Å", "structure": {"cell_A": [[4.884, 9.769, 0.0], [-9.769, 4.884, 0.0], [0.0, 0.0, 38.4]], "symbols": "Mo Mo Si Mo Mo Mo Si Mo Mo Mo Si Mo Mo Mo Si Mo Mo Mo Si Mo Mo Mo Si Mo Mo Mo Si Mo Mo Mo Si Mo Mo Mo Si Mo Mo Mo Si Mo Mo Mo Si Mo Mo Mo Si Mo Mo Mo Si Mo Mo Mo Si Mo Mo Mo Si Mo Mo Mo Si Mo Mo Mo Si Mo Mo Mo Si Mo Mo Mo Si Mo Mo Mo Si Mo Mo Mo Si Mo Mo Mo Si Mo Mo Mo Si Mo Mo Mo Si Mo Mo Mo Si Mo Si Y Si Si Y Si Si Y Si Si Y Si Si Y Si Si Y Si Si Y Si Si Y Si Si Y Si Si Y Si Si Y Si Si Y Si Si Y Si Si Y Si Si Y Si Si Y Si Si Y Si Si Y Si Si Y Si Si Y Si Si Y Si Si Y Si Si Y Si Si Y Si Si Y Si Si Y Si Si Y Si Si Y Si Si Y Si Si Y Si Si Y Si Si Y Si", "substrate_atoms": 100, "positions_from_the_learned_potential_A": [[-3.62, 4.88, 6.62], [-1.27, 4.88, 6.62], [-2.44, 7.33, 6.5], [-4.88, 7.33, 7.44], [-2.44, 6.11, 8.88], [-2.44, 8.55, 8.87], [-4.88, 4.89, 8.86], [-4.88, 7.33, 10.0], [-3.66, 4.88, 11.25], [-1.22, 4.88, 11.25], [-2.44, 7.33, 11.25], [-4.89, 7.32, 12.47], [-2.44, 6.09, 13.63], [-2.44, 8.53, 13.64], [-4.89, 4.88, 13.7], [-4.9, 7.33, 14.91], [-3.66, 4.85, 16.1], [-1.26, 4.85, 16.05], [-2.48, 7.22, 15.96], [-4.93, 7.36, 17.43], [-3.62, 9.76, 6.62], [-1.27, 9.77, 6.62], [-2.44, 12.21, 6.5], [-4.88, 12.21, 7.44], [-2.44, 10.99, 8.88], [-2.44, 13.43, 8.87], [-4.88, 9.77, 8.86], [-4.88, 12.21, 10.0], [-3.66, 9.77, 11.25], [-1.22, 9.77, 11.25], [-2.44, 12.21, 11.25], [-4.89, 12.22, 12.48], [-2.45, 10.98, 13.62], [-7.33, 3.67, 13.68], [-4.89, 9.77, 13.67], [-4.89, 12.21, 14.93], [-3.65, 9.75, 16.0], [-1.24, 9.76, 16.0], [-2.44, 12.12, 15.98], [-4.75, 12.24, 17.43], [-8.5, 4.88, 6.62], [-6.15, 4.88, 6.62], [-7.33, 7.33, 6.5], [0.0, 2.44, 7.44], [-7.33, 6.11, 8.88], [-7.33, 8.55, 8.87], [-9.77, 4.89, 8.86], [0.0, 2.44, 10.0], [-8.55, 4.88, 11.25], [-6.11, 4.88, 11.25], [-7.33, 7.33, 11.25], [0.0, 2.43, 12.48], [-7.33, 6.11, 13.68], [-7.33, 8.56, 13.64], [-0.0, 0.0, 13.73], [0.01, 2.44, 14.94], [-8.54, 4.88, 16.12], [-6.1, 4.91, 16.11], [-7.33, 7.46, 16.0], [-0.07, 2.52, 17.45], [1.27, 4.88, 6.62], [-6.15, 9.77, 6.62], [2.44, 7.33, 6.5], [0.0, 7.33, 7.44], [2.44, 6.11, 8.88], [2.44, 8.55, 8.87], [0.0, 4.89, 8.86], [0.0, 7.33, 10.0], [1.22, 4.88, 11.25], [-6.11, 9.77, 11.25], [2.44, 7.33, 11.25], [0.01, 7.32, 12.45], [2.44, 6.12, 13.67], [2.45, 8.54, 13.71], [0.0, 4.88, 13.69], [0.01, 7.33, 14.88], [1.23, 4.93, 16.09], [-6.14, 9.8, 16.04], [2.44, 7.34, 16.22], [-0.14, 7.35, 17.31], [1.27, 9.76, 6.62], [3.62, 9.77, 6.62], [-2.44, 2.44, 6.5], [0.0, 12.21, 7.44], [-2.44, 1.23, 8.88], [-2.44, 3.66, 8.87], [0.0, 9.77, 8.86], [0.0, 12.21, 10.0], [1.22, 9.77, 11.25], [3.66, 9.77, 11.25], [-2.44, 2.44, 11.25], [-4.88, 2.44, 12.47], [2.45, 10.98, 13.67], [-2.45, 3.65, 13.66], [0.01, 9.77, 13.68], [-0.01, 12.21, 14.93], [1.25, 9.76, 16.09], [3.66, 9.75, 16.19], [-2.45, 2.42, 16.0], [0.08, 12.17, 17.45], [-2.41, 2.47, 31.9], [-1.19, 4.92, 30.77], [-2.41, 2.48, 29.6], [-0.57, 3.09, 28.3], [-3.01, 4.31, 27.09], [-0.57, 3.09, 25.95], [-1.19, 4.92, 24.62], [-2.41, 2.46, 23.44], [-1.1, 4.96, 22.3], [-3.0, 4.37, 21.07], [-0.62, 3.01, 20.28], [-7.45, 6.27, 18.07], [0.03, 7.36, 31.9], [1.26, 9.8, 30.77], [0.03, 7.36, 29.6], [1.87, 7.97, 28.3], [-0.57, 9.19, 27.09], [1.87, 7.97, 25.95], [1.25, 9.8, 24.62], [0.03, 7.35, 23.46], [1.24, 9.71, 22.29], [-0.56, 9.14, 20.95], [1.93, 8.01, 19.39], [-4.83, 9.82, 18.2], [3.69, 8.58, 31.9], [0.03, 1.25, 30.77], [3.7, 8.58, 29.6], [-4.24, 14.08, 28.3], [3.09, 10.42, 27.09], [-4.24, 14.08, 25.95], [0.03, 1.25, 24.62], [3.7, 8.51, 23.5], [0.04, 1.15, 22.31], [3.06, 10.26, 20.95], [-4.33, 14.28, 19.69], [-2.26, 13.29, 18.05], [-7.3, 4.91, 31.9], [-6.07, 7.36, 30.77], [-7.29, 4.92, 29.6], [-5.46, 5.53, 28.3], [-7.9, 6.75, 27.09], [-5.46, 5.53, 25.95], [-6.07, 7.36, 24.62], [-7.29, 4.94, 23.54], [-5.78, 7.48, 21.91], [-7.81, 6.63, 21.09], [-5.33, 5.32, 19.68], [-2.61, 3.72, 18.19], [1.25, 3.69, 31.9], [2.48, 6.14, 30.77], [1.26, 3.7, 29.6], [-6.68, 9.19, 28.3], [0.65, 5.53, 27.09], [-6.68, 9.19, 25.95], [2.47, 6.14, 24.62], [1.35, 3.7, 23.39], [2.91, 6.19, 21.73], [0.75, 5.56, 20.95], [-7.13, 8.87, 19.41], [-2.49, 8.46, 17.95], [-4.85, 9.8, 31.9], [-3.63, 12.24, 30.77], [-4.85, 9.8, 29.6], [-3.02, 10.41, 28.3], [-5.46, 11.64, 27.09], [-3.01, 10.41, 25.95], [-3.63, 12.24, 24.62], [-4.86, 9.81, 23.59], [-4.03, 12.11, 21.85], [-5.38, 11.53, 19.82], [-2.58, 10.78, 19.59], [-0.13, 9.72, 18.34], [-1.19, 11.02, 31.9], [-4.85, 3.69, 30.77], [-1.19, 11.02, 29.6], [0.65, 11.64, 28.3], [-1.79, 12.86, 27.09], [0.65, 11.64, 25.95], [-4.85, 3.69, 24.62], [-1.27, 11.02, 23.38], [-4.89, 3.79, 22.34], [-1.92, 13.02, 21.15], [0.68, 11.7, 20.3], [-2.25, 1.2, 18.22], [-3.63, 6.13, 31.9], [-2.41, 8.58, 30.77], [-3.63, 6.14, 29.6], [-1.8, 6.75, 28.3], [-4.24, 7.97, 27.09], [-1.79, 6.75, 25.95], [-2.41, 8.58, 24.62], [-3.62, 6.19, 23.5], [-2.69, 8.59, 21.98], [-4.27, 8.12, 19.9], [-1.77, 6.67, 19.98], [0.08, 5.07, 18.37]], "relaxed_positions_A": [[-3.62, 4.88, 6.62], [-1.27, 4.88, 6.62], [-2.44, 7.33, 6.5], [-4.88, 7.33, 7.44], [-2.44, 6.11, 8.88], [-2.44, 8.55, 8.87], [-4.88, 4.89, 8.86], [-4.88, 7.33, 10.0], [-3.66, 4.88, 11.25], [-1.22, 4.88, 11.25], [-2.44, 7.33, 11.25], [-4.89, 7.32, 12.47], [-2.46, 6.09, 13.64], [-2.43, 8.53, 13.65], [-4.9, 4.88, 13.69], [-4.89, 7.32, 14.92], [-3.67, 4.84, 16.11], [-1.27, 4.84, 16.02], [-2.47, 7.2, 16.02], [-4.98, 7.33, 17.42], [-3.62, 9.76, 6.62], [-1.27, 9.77, 6.62], [-2.44, 12.21, 6.5], [-4.88, 12.21, 7.44], [-2.44, 10.99, 8.88], [-2.44, 13.43, 8.87], [-4.88, 9.77, 8.86], [-4.88, 12.21, 10.0], [-3.66, 9.77, 11.25], [-1.22, 9.77, 11.25], [-2.44, 12.21, 11.25], [-4.88, 12.22, 12.49], [-2.46, 10.98, 13.63], [-7.32, 3.66, 13.69], [-4.9, 9.77, 13.68], [-4.91, 12.21, 14.95], [-3.63, 9.75, 16.03], [-1.22, 9.77, 16.02], [-2.45, 12.13, 16.03], [-4.7, 12.26, 17.47], [-8.5, 4.88, 6.62], [-6.15, 4.88, 6.62], [-7.33, 7.33, 6.5], [0.0, 2.44, 7.44], [-7.33, 6.11, 8.88], [-7.33, 8.55, 8.87], [-9.77, 4.89, 8.86], [0.0, 2.44, 10.0], [-8.55, 4.88, 11.25], [-6.11, 4.88, 11.25], [-7.33, 7.33, 11.25], [-0.0, 2.43, 12.47], [-7.34, 6.11, 13.69], [-7.32, 8.55, 13.65], [0.0, -0.01, 13.72], [0.01, 2.43, 14.94], [-8.54, 4.86, 16.13], [-6.1, 4.91, 16.11], [-7.33, 7.44, 16.05], [-0.03, 2.47, 17.41], [1.27, 4.88, 6.62], [-6.15, 9.77, 6.62], [2.44, 7.33, 6.5], [0.0, 7.33, 7.44], [2.44, 6.11, 8.88], [2.44, 8.55, 8.87], [0.0, 4.89, 8.86], [0.0, 7.33, 10.0], [1.22, 4.88, 11.25], [-6.11, 9.77, 11.25], [2.44, 7.33, 11.25], [0.0, 7.32, 12.47], [2.43, 6.12, 13.69], [2.45, 8.53, 13.72], [0.01, 4.87, 13.68], [0.01, 7.32, 14.91], [1.24, 4.92, 16.1], [-6.16, 9.8, 16.09], [2.45, 7.34, 16.27], [-0.15, 7.35, 17.33], [1.27, 9.76, 6.62], [3.62, 9.77, 6.62], [-2.44, 2.44, 6.5], [0.0, 12.21, 7.44], [-2.44, 1.23, 8.88], [-2.44, 3.66, 8.87], [0.0, 9.77, 8.86], [0.0, 12.21, 10.0], [1.22, 9.77, 11.25], [3.66, 9.77, 11.25], [-2.44, 2.44, 11.25], [-4.89, 2.44, 12.47], [2.44, 10.97, 13.67], [-2.45, 3.65, 13.64], [0.01, 9.77, 13.68], [-0.0, 12.2, 14.93], [1.27, 9.75, 16.11], [3.67, 9.77, 16.19], [-2.44, 2.42, 16.0], [0.03, 12.22, 17.41], [-2.37, 2.53, 32.02], [-1.15, 4.97, 30.9], [-2.37, 2.54, 29.72], [-0.54, 3.15, 28.42], [-2.98, 4.37, 27.21], [-0.54, 3.15, 26.07], [-1.15, 4.97, 24.75], [-2.37, 2.52, 23.61], [-1.09, 5.02, 22.41], [-2.99, 4.42, 21.14], [-0.61, 3.09, 20.35], [-7.44, 6.18, 18.1], [0.07, 7.41, 32.02], [1.29, 9.86, 30.9], [0.07, 7.42, 29.72], [1.9, 8.03, 28.42], [-0.54, 9.25, 27.21], [1.91, 8.03, 26.07], [1.29, 9.86, 24.75], [0.07, 7.41, 23.6], [1.33, 9.76, 22.39], [-0.55, 9.2, 21.13], [1.9, 8.09, 19.62], [-4.82, 9.84, 18.24], [3.73, 8.64, 32.02], [0.07, 1.31, 30.9], [3.73, 8.64, 29.72], [-4.2, 14.14, 28.42], [3.13, 10.47, 27.21], [-4.2, 14.14, 26.07], [0.07, 1.31, 24.75], [3.75, 8.56, 23.58], [0.07, 1.22, 22.41], [3.11, 10.37, 21.0], [-4.23, 14.32, 19.9], [-2.25, 13.36, 18.12], [-7.26, 4.97, 32.02], [-6.03, 7.42, 30.9], [-7.26, 4.98, 29.72], [-5.42, 5.59, 28.42], [-7.86, 6.81, 27.21], [-5.42, 5.59, 26.07], [-6.04, 7.42, 24.75], [-7.25, 5.0, 23.65], [-5.74, 7.65, 21.95], [-7.8, 6.8, 21.22], [-5.42, 5.38, 19.91], [-2.54, 3.76, 18.2], [1.29, 3.75, 32.02], [2.51, 6.2, 30.9], [1.29, 3.76, 29.72], [-6.64, 9.25, 28.42], [0.68, 5.59, 27.21], [-6.64, 9.25, 26.07], [2.51, 6.2, 24.75], [1.33, 3.76, 23.56], [2.92, 6.18, 21.84], [0.77, 5.61, 21.09], [-7.24, 8.94, 19.3], [-2.45, 8.51, 17.99], [-4.82, 9.86, 32.02], [-3.59, 12.3, 30.9], [-4.81, 9.86, 29.72], [-2.98, 10.47, 28.42], [-5.42, 11.69, 27.21], [-2.98, 10.47, 26.07], [-3.59, 12.3, 24.75], [-4.82, 9.87, 23.72], [-4.03, 12.08, 21.93], [-5.39, 11.59, 19.89], [-2.58, 10.77, 19.72], [-0.13, 9.76, 18.34], [-1.15, 11.08, 32.02], [-4.81, 3.75, 30.9], [-1.15, 11.08, 29.72], [0.68, 11.69, 28.42], [-1.76, 12.92, 27.21], [0.69, 11.69, 26.07], [-4.82, 3.75, 24.75], [-1.17, 11.07, 23.56], [-4.84, 3.82, 22.44], [-1.9, 12.98, 21.31], [0.69, 11.73, 20.34], [-2.23, 1.18, 18.28], [-3.6, 6.19, 32.02], [-2.37, 8.64, 30.9], [-3.59, 6.2, 29.72], [-1.76, 6.81, 28.42], [-4.2, 8.03, 27.21], [-1.76, 6.81, 26.07], [-2.37, 8.64, 24.75], [-3.61, 6.24, 23.61], [-2.63, 8.67, 22.18], [-4.29, 8.13, 19.89], [-1.72, 6.77, 20.11], [-0.09, 5.01, 18.32]], "largest_force_eV_per_A": 0.06}, "notes_on_the_results": {"warnings": ["The joined cell has rearranged, moving an atom of Si in YSi₂ by 2.0 Å, and another search could end elsewhere."]}, "run_times": ["structure search with the learned potential PET-MAD and D3 (196 atoms): 530 s on 16 vCPUs (AMD EPYC).", "r²SCAN+rVV10 relaxation of a slab in our DFT code, 5 runs (96 to 196 atoms): 91 to 745 s each on 16 vCPUs (AMD EPYC, Intel Xeon).", "r²SCAN+rVV10 single point of a slab in our DFT code, 2 runs (196 atoms): 322 to 438 s each on 60 vCPUs (AMD EPYC).", "r²SCAN+rVV10 single point of a slab in our DFT code, 3 runs (96 to 100 atoms): 74 to 286 s each on 16 vCPUs (AMD EPYC, Intel Xeon)."]}